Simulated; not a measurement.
{"property": "binding of a point defect to a dislocation", "host": "GaN", "host_structure": "wurtzite", "dislocation": "threading edge (a-type) dislocation", "burgers_vector": "1/3⟨11-20⟩, 3.18 Å long", "line": "[0001]", "glide_plane": "{1-100}", "form": "8 ring (rings as seen along the line), which in r²SCAN lies 0.12 eV/Å above the lowest form found", "defect": "interstitial Be", "series": ["Interstitials at the threading edge (a-type) dislocation (8 ring) in GaN, by defect", "Interstitial Be at the dislocations of GaN, by dislocation"], "definition": "The defect's energy in the perfect crystal less that at its best place found at the core, each over the same cell without it, so that a positive value means attraction. The defect is defined by the atoms added and removed, and may take any shape. The main value has the Fermi level at the middle of each method's own gap, and on each side the charge that HSE06 makes stable there, among those found. The cores' own bands keep their filling.", "cell": "A periodic cell of 680 atoms, 10.4 Å long along the line, has two straight dislocations of opposite sign. Each lies 18 Å from the nearest other, and the cell was strained to cancel its mean stress, except along the line. One dislocation takes the defect.", "method": "Plane-wave PAW DFT in our DFT code, at 0 K, with no vibrations or spin–orbit coupling. Every run has a cutoff of 330 eV (the middle of its fade, and below the program's default for many elements) and Gaussian smearing of 0.01 eV. r²SCAN relaxed the structures, at its own lattice. The values in HSE06 and a dielectric-dependent r²SCAN hybrid (18.4% exact exchange, which is 1/ε∞ in r²SCAN) are single points on those. Each supercell's energy follows our DFT code's search for lower electronic states, magnetic ones included. The reference is a perfect supercell of 672 atoms with the same length along the line. Forces are under 0.02 eV/Å, at the k-point (¼, ¼, ¼). Charged cells have Kumagai and Oba's correction, with r²SCAN's static permittivity (a mean of 9.9), and the two cells are aligned by the potential at the atoms farthest from the cores. A charge counts only where our own test finds its carriers bound to the defect, and not spread through the cell or along a core. A carrier that only a hybrid's own relaxation would trap is missed.", "search": "At the core the learned potential PET-MAD made 96 relaxations, from unlike hollows and other places and from random leaps. At each charge of the main search another learned potential relaxed 76 starts. In 192 more in all, the interstitial had changed places with a near atom. DFT relaxed 13 structures: the lowest of those, and at other charges its own lowest and some with a bond opened. The perfect crystal was searched likewise, with 6 in DFT.", "known_errors": "This kind of calculation missed its small check against measurements. In Si, r²SCAN binds neutral O 44% and neutral B 90% more strongly than measured, and neutral Au 53% more weakly, though measurements average over sites. A weaker check of sites, mostly against images of nitride alloys, passed with 9 of 10: in eight cases in GaN, AlN and diamond (four from one experiment) r²SCAN puts the solute on the observed side of the core, as its size alone would, and in GaN it picks the dislocation that gathers more Al, but not the one that gathers more Mg. Binding energies in other hosts, and the charge levels, are unchecked. In 15 repeats, a cell with 1.8 times the atoms changed r²SCAN's binding by 0.025 eV (3%) on average, and by up to 0.08 eV (20%) for a charged dopant in GaAs. In 5, a longer line changed it by 0.016 eV (1%) on average. In 29 random cases, two searches from different seeds, one twice as wide and neither with exchanges of atoms, gave main values within 0.05 eV in 25. For a vacancy and an interstitial in SiC they differed by 0.6 and 0.7 eV (19 and 66%). In 6 cases the energy at some charge differed by over 0.1 eV, so the other charges and the levels are less sure. On 67 bindings in 14 semiconductors, r²SCAN in VASP differed by 0.024 eV (2%) on average, and at most by 0.18 eV (43%), for Cu in InP. That leaves out five in which VASP ended in another spin state, and those in which it gave no value. In 58 tests of r²SCAN, PBEsol and RPBE on small cells, these settings gave forces within 0.5% of those at 600 eV with the default cores.", "doubts": ["Some of these results are doubtful; see the notes after them."], "charge": {"at_the_core": 0, "in_the_perfect_crystal": 2}, "binding_energy_eV": {"r²SCAN": 4.3, "HSE06": 3.96, "dielectric-dependent r²SCAN hybrid": 4.0}, "agreement": "All find attraction. They span 0.34 eV, or 8% of their mean size.", "by_charge": {"+2": {"r²SCAN at the core": "2 N at 1.52–1.53 Å, 0.0 μB", "r²SCAN in the perfect crystal": "3 N at 1.67–1.68 Å, 0.0 μB", "binding_eV": {"r²SCAN": 3.23, "HSE06": 3.18}}, "+1": {"r²SCAN at the core": "3 N at 1.63–1.67 Å, 1.0 μB", "r²SCAN in the perfect crystal": "leaves electrons in a band"}, "0": {"r²SCAN at the core": "3 N at 1.63–1.65 Å, 0.0 μB", "r²SCAN in the perfect crystal": "leaves electrons in a band"}, "−1": {"r²SCAN at the core": "3 N at 1.63–1.65 Å, 1.0 μB", "r²SCAN in the perfect crystal": "not calculated"}, "−2": {"r²SCAN at the core": "3 N at 1.63–1.66 Å, 0.0 μB", "r²SCAN in the perfect crystal": "not calculated"}}, "charge_levels": {"about": "Transitions between the charges that count, in eV above the perfect crystal's valence edge, so with no shallow, hydrogen-like ones. HSE06 has only the charges that r²SCAN makes stable in or near its gap, at the core or in the crystal. The core's are given only within the window in which the clean core stays neutral, as judged by the clean array's bands and by opening or forming a bond to trap two carriers, with like trials of one. Here it's narrowed by a deeper trap, which separate runs found by relaxing a guest's charged form without the guest.", "r²SCAN": {"crystal's_gap": 2.37, "in_the_perfect_crystal": "none found", "window": [0.5, 2.03], "at_the_core": {"+2/0": 0.65, "0/−1": 1.53, "−1/−2": 1.77}, "binding_eV_with_the_Fermi_level_at_the_window's_ends": [3.23, 6.76]}, "HSE06": {"crystal's_gap": 3.21, "in_the_perfect_crystal": "none found", "window": [0.65, 2.76], "at_the_core": {"+2/0": 1.21, "0/−1": 2.16, "−1/−2": 2.31}, "binding_eV_with_the_Fermi_level_at_the_window's_ends": [3.18, 7.32]}}, "by_place": {"about": "r²SCAN's binding at each unlike place that it relaxed, with the charge +2 there and in the perfect crystal.", "columns": ["x from the core's middle (Å)", "y", "the clean site's volume (% over the crystal's)", "nearest atoms", "binding (eV)"], "rows": [[0.0, 1.2, 9.7, "2 N at 1.52–1.53 Å", 3.23], [-3.2, 1.2, 4.2, "3 N at 1.62–1.70 Å", 3.17]]}, "structures_in_r²SCAN": {"about": "Of the main states. Atoms are given in Å from the guest, with z along the line, and at the core y normal to {1-100}. The crystal's nearest neighbours are 1.95 Å apart. An interstitial's clean site is the six nearest atoms of the clean cell. A Löwdin charge depends on its basis, and suits only a comparison of the two places.", "clean_core": {"period_ang": 5.18, "in_5.18_ang_of_line": {"rings_of_3_4_5_or_7_atoms": {}, "atoms_without_their_four_usual_neighbours": {"Ga bonded to 3 N": 1, "N bonded to 3 Ga": 1}}, "shortest_and_longest_bonds_ang": {"Ga–N": [1.82, 2.22]}, "least_and_greatest_bond_angle_deg": [90, 129]}, "at_the_core": {"ang_from_the_core's_middle": 3.4, "side": "away from the extra half-plane (stretched)", "clean_site's_Voronoi_volume_percent_over_the_crystal's": 4.2, "electron's_potential_energy_at_the_clean_site_over_the_far_atoms'_eV": -0.06, "nearest_atoms": "3 N at 1.63–1.65 Å", "host_atoms_that_moved_over_0.3_bonds": 6, "Lowdin_charge_e": 1.57, "moment_added_to_the_cell_muB": 0.0, "atoms": ["Be 0.00 0.00 0.00", "N 0.55 0.13 1.52", "N -0.78 1.29 -0.66", "N 0.09 -1.50 -0.68", "Ga -2.51 0.58 -0.02", "Ga 2.53 0.04 0.71", "Ga -1.44 -2.42 -0.02", "Ga -0.64 1.33 2.49", "Ga 0.19 -1.52 2.50", "Ga -0.66 1.33 -2.58", "Ga 1.45 -2.63 0.02", "Ga 0.15 -1.52 -2.59", "Ga -0.38 3.08 0.00", "N -2.81 -1.24 -0.67", "N -2.44 0.57 1.95", "N 2.90 -1.52 -0.54", "N 0.76 0.19 -3.24", "N -1.39 -2.43 1.91"]}, "in_the_perfect_crystal": {"nearest_atoms": "3 N at 1.67–1.68 Å", "host_atoms_that_moved_over_0.3_bonds": 0, "Lowdin_charge_e": 1.62, "moment_added_to_the_cell_muB": 0.0, "charge_correction_eV": 0.22, "atoms": ["Be 0.00 0.00 0.00", "N 1.44 0.83 0.22", "N 0.00 -1.66 0.22", "N -1.44 0.83 0.22", "Ga 1.76 -1.02 1.00", "Ga 0.00 2.04 1.00", "Ga -1.76 -1.02 0.99", "Ga 1.62 0.93 -1.81", "Ga 0.00 -1.87 -1.81", "Ga -1.62 0.93 -1.81", "N 1.60 -0.92 -2.37", "N 0.00 1.85 -2.37", "N -1.60 -0.92 -2.37", "N 1.61 -0.93 2.88", "N 0.00 1.86 2.88", "N -1.61 -0.93 2.88"]}}, "notes_on_the_results": {"doubts": ["With the guest taken out again, with or without one displaced atom put back on its site, the dislocation relaxed up to 0.29 eV below the clean cell in r²SCAN. In every method such a fall is taken off the binding of each state whose core has changed in that way, which for the main one is 0.09 eV in r²SCAN, 0.27 eV in HSE06 and 0.65 eV in the dielectric-dependent r²SCAN hybrid. A state that is only about halfway there is unsure by the whole fall, and a level includes any difference between its two charges' falls.", "Atoms over two bonds from the defect moved by up to 0.7 Å, so the core has shifted or been rebuilt, and the value holds for one defect in each 10 Å of line."]}, "run_times": ["r²SCAN relaxation of the host alone in the dipole's cell, with a search for lower electronic states, in our DFT code (680 atoms): 1,029 s on 32 vCPUs (AMD EPYC).", "a search of a defect's sites and shapes, with the learned potential PET-MAD, 2 runs (672 to 680 atoms): 296 to 909 s each on 16 vCPUs (AMD EPYC, Intel Xeon).", "r²SCAN relaxation of the defect in the dipole's cell, with a search for lower electronic states, in our DFT code, 13 runs (681 atoms): 43 to 153 s each on one H100.", "relaxations with a learned potential, and not DFT, 13 runs (673 to 681 atoms): 9 to 51 s each on one shared H100.", "r²SCAN relaxation of the host after the guest has left, in the dipole's cell, with a search for lower electronic states, in our DFT code, 10 runs (680 atoms): 40 to 61 s each on one H100.", "HSE06 single point of the defect in the dipole's cell, with a search for lower electronic states, in our DFT code, 4 runs (681 atoms): 86 to 107 s each on one H100.", "HSE06 single point of the host alone in the dipole's cell, with a search for lower electronic states, in our DFT code (680 atoms): 77 s on one H200.", "HSE06 single point of the host after the guest has left, in the dipole's cell, with a search for lower electronic states, in our DFT code, 2 runs (680 atoms): 84 to 86 s each on one H100.", "r²SCAN relaxation of carriers that the clean core traps, in the dipole's cell, with a search for lower electronic states, in our DFT code, 2 runs (680 atoms): 3,060 to 13,334 s each on 32 vCPUs (AMD EPYC).", "r²SCAN relaxation of carriers that the clean core traps, in the dipole's cell, with a search for lower electronic states, in our DFT code, 7 runs (680 atoms): 47 to 89 s each on one H100.", "HSE06 single point of carriers that the clean core traps, in the dipole's cell, with a search for lower electronic states, in our DFT code (680 atoms): 86 s on one H100.", "dielectric-dependent r²SCAN hybrid single point of the defect in the dipole's cell, with a search for lower electronic states, in our DFT code (681 atoms): 110 s on one H100.", "dielectric-dependent r²SCAN hybrid single point of the host alone in the dipole's cell, with a search for lower electronic states, in our DFT code (680 atoms): 110 s on one H100.", "dielectric-dependent r²SCAN hybrid single point of the host after the guest has left, in the dipole's cell, with a search for lower electronic states, in our DFT code (680 atoms): 111 s on one H100.", "r²SCAN relaxation of the host alone in the perfect supercell, with a search for lower electronic states, in our DFT code (672 atoms): 531 s on 32 vCPUs (AMD EPYC).", "r²SCAN relaxation of the defect in the perfect supercell, with a search for lower electronic states, in our DFT code, 6 runs (673 atoms): 38 to 109 s each on one H100.", "HSE06 single point of the defect in the perfect supercell, with a search for lower electronic states, in our DFT code (673 atoms): 83 s on one H100.", "HSE06 single point of the host alone in the perfect supercell, with a search for lower electronic states, in our DFT code (672 atoms): 81 s on one H100.", "dielectric-dependent r²SCAN hybrid single point of the defect in the perfect supercell, with a search for lower electronic states, in our DFT code (673 atoms): 107 s on one H100.", "dielectric-dependent r²SCAN hybrid single point of the host alone in the perfect supercell, with a search for lower electronic states, in our DFT code (672 atoms): 99 s on one H200."]}